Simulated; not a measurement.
{"property": "formation energy and charge levels of a defect in a 2D semiconductor or insulator", "host": "monolayer MoSSe (Janus 2H)", "formula": "MoSSe", "defect": "As on a site of S", "symbol": "As_S", "series": ["Atoms on a site of S, in monolayer MoSSe, with what is put in changing", "Monolayers with As on the site of an anion, with the host changing"], "method": "Plane-wave PAW DFT in our DFT code, on a free-standing monolayer that repeats only in its plane, with no symmetry and no vibrations. r²SCAN+rVV10 made 56 rough relaxations in a cell of 48 sites at one k-point, from different sites, remade bonds, random moves and net spins, and from the lowest neutral shapes among 120 relaxations in a learned potential. The search had no starts from the learned potential PET-MAD. In 3,051 other cases its starts gave a neutral form over 0.1 eV (4% of a typical gap) below the other first starts' in 1.0%, and such a form of another defect in 2.4%. That test covered only neutral states. r²SCAN+rVV10 relaxed the lowest few at each charge in the main cell of 108 sites at Γ, and HSE06, which has no dispersion here, relaxed the lowest few of those, and each charge's shape at the next. r²SCAN+rVV10 also tried HSE06's lowest. rev-vdW-DF2 relaxed only r²SCAN+rVV10's lowest, or failing that HSE06's. Each of these three functionals has its own lattice, which is held. Forces were brought under 0.025 eV/Å. The charges from −2 to +2 were tried. The screened hybrid is a single point on HSE06's structure. It is r²SCAN with a share of exact exchange that follows the sheet's calculated screening, from 6% at short range to 100% at long range. Spin–orbit coupling is only in the values that name it, which are single points with any moment along the normal. Each listed charge's lowest state in the main cell was tested by our DFT code's search for lower electronic states. A charged cell is corrected to a lone defect by our own form of the dielectric-slab correction (after Komsa and others, Phys. Rev. X 4, 031044), with r²SCAN+rVV10's static polarisabilities and the far atoms' potentials. The large cell has 243 sites.", "lab_check_and_known_error": "This kind missed its lab check for levels, sites and ionisation energies, and passed it for the type of doping. The levels were measured by tunnelling in Mo and W dichalcogenides on substrates, while these sheets are free, and are themselves uncertain by 0.1 to 0.35 eV. With spin–orbit shifts added, HSE06's one-electron levels missed 21 measured depths by 0.30 eV on average (14% of the gap, against a mark of 10%), mostly by being shallower, and ordered 87% of clearly different pairs rightly. Its charge transition levels missed 12 by 0.29 eV (15%), the screened hybrid's by 0.27 (14%), and both ordered only 55% rightly. HSE06 had the measured type of doping in 24 of 26 cases, and the site, shape or spin in 10 of 14, some of them measured on thicker crystals, and two hosts' ionisation energies missed by 3% on average. Before doubtful measurements were set aside those were 25 of 29, 10 of 15 and, for three hosts, 6%. No formation energy was checked against a measurement. In r²SCAN+rVV10, and mostly in Mo and W dichalcogenides, a cell about twice as large moved formation energies and levels by 0.02 eV on average (under 1% of the mean energy or gap), though a shallow carrier's can move by 0.2. In that functional VASP repeated 49 formation energies to 0.02 eV on average (0.7% of their mean size), and 99 levels to under 0.01 eV (0.3% of the gap). In 59 cases from across this kind, a search with three times the starts found an HSE06 state that was over 0.1 eV lower (4% of a typical gap) at 10 of 195 charges, by up to 0.85 eV, though at none in a Mo or W dichalcogenide.", "definitions": "A defect counts as named while its guests stay near their sites and no other atom leaves its own by most of a bond. Other defects of the same atoms, such as swaps, weren't searched in full. Charge transition levels are thermodynamic, between the lowest shapes and spins found at each charge, and include the weakly screened energy of charging a sheet in vacuum. Of the band gaps, only the screened hybrid's and G₀W₀'s have that energy too, so a level just beyond another method's edge (a negative depth) can be inside a free sheet's gap. The screened hybrid's depths can be a few tenths of an eV too large, as its gap is mostly wider than G₀W₀'s and lacks spin–orbit coupling. A substrate or a dielectric would narrow the gap, and make donors and acceptors shallower. A carrier spreads over the cell if its mean weight on the outer half of the atoms is over 60% of that on all. A charge that is only such a carrier isn't counted, and a method that doesn't hold a charge has no value for its levels. A defect that is positive at mid-gap acts as a donor, and one that is negative as an acceptor, while a neutral one may still be a deep trap. There two charges are given where a level lies within 0.1 eV, and a neutral defect's spread carrier counts as given up. The screening length is 2π times the in-plane polarisability. One-electron levels are Kohn–Sham eigenvalues above that method's valence band, aligned by the far atoms with no charge correction. They're among the ten bands on either side of the last filled one, less those that spread over the cell. Without spin or spin–orbit coupling each holds two electrons. HSE06's solid reservoirs have r²SCAN+rVV10's cells, which are scaled to its own minimum unless they hold layers, chains or molecules. In a limit that is rich in one of the host's elements, the monolayer sets the other's, and no further compound is considered. A method in which the monolayer is unstable against its elements has no such limits. Heights count from the bent sheet, and nearest atoms are in Å from the defect's middle, with z along the normal. Moments are Hirshfeld's. A small v is a vacancy.", "notes": ["As_S(+1) is counted, in r²SCAN+rVV10 and the runs that start from it, with a net spin of 0 μB.", "As_S(+1) has another spin within 0.05 eV in HSE06, so its spin is undecided.", "At the charge +2, HSE06 didn't hold a further hole at the defect.", "At the charge -2, r²SCAN+rVV10 didn't hold a further electron at the defect.", "In the screened hybrid the charge +1 is stable over less than 0.15 eV, which is within the method's error."], "host_values": {"vacuum": "Energies count from the mean of the two faces' vacuum levels. In HSE06 that of the S face, at positive z, lies 0.78 eV above the Se face's.", "lattice_constants_Å": {"HSE06": [3.215], "r²SCAN+rVV10": [3.237], "rev-vdW-DF2": [3.236]}, "bonds_in_HSE06_Å": {"Mo–S": [2.4], "Mo–Se": [2.5]}, "band_gap_eV": {"HSE06": 2.1, "screened hybrid": 2.59, "r²SCAN+rVV10": 1.67, "rev-vdW-DF2": 1.61, "r²SCAN+rVV10 with spin–orbit coupling": 1.6, "G₀W₀ from r²SCAN, on HSE06's structure": 2.33}, "valence_band_from_the_vacuum_eV": {"HSE06": -6.07, "screened hybrid": -6.33, "r²SCAN+rVV10": -5.88, "rev-vdW-DF2": -5.86, "r²SCAN+rVV10 with spin–orbit coupling": -5.82}, "static_screening_length_in_r²SCAN+rVV10_Å": 46.3, "formation_energy_eV_per_formula_unit": {"HSE06": -2.58, "r²SCAN+rVV10": -2.38, "rev-vdW-DF2": -2.23}}, "formation_energy_when_neutral_eV": {"from solid As (R-3m) and α-S": {"HSE06": 2.19, "r²SCAN+rVV10": 2.19, "rev-vdW-DF2": 2.16, "r²SCAN+rVV10 in the large cell": 2.17}}, "charge_with_the_Fermi_level_at_mid_gap": {"HSE06": "-1", "screened hybrid": "-1", "r²SCAN+rVV10": "-1", "rev-vdW-DF2": "-1"}, "charges_stable_within_the_gap": {"HSE06": [0, -1], "screened hybrid": [1, 0, -1]}, "charge_transition_levels": [{"transition": "(+1/0)", "caution": "Some of these results are doubtful; see the notes after them.", "from_the_vacuum_eV": {"HSE06": -6.26, "screened hybrid": -6.22, "r²SCAN+rVV10": -6.17, "rev-vdW-DF2": -6.06, "r²SCAN+rVV10 with spin–orbit coupling": -6.1, "r²SCAN+rVV10 in the large cell": -6.17}, "above_the_valence_band_eV": {"HSE06": -0.19, "screened hybrid": 0.11, "r²SCAN+rVV10": -0.29, "rev-vdW-DF2": -0.2, "r²SCAN+rVV10 with spin–orbit coupling": -0.29, "r²SCAN+rVV10 in the large cell": -0.29}, "below_the_conduction_band_eV": {"HSE06": 2.3, "screened hybrid": 2.48, "r²SCAN+rVV10": 1.96, "rev-vdW-DF2": 1.82, "r²SCAN+rVV10 with spin–orbit coupling": 1.89, "r²SCAN+rVV10 in the large cell": 1.96}, "notes_on_the_results": {"caution": ["At the charge +1, r²SCAN+rVV10 has another shape or spin than HSE06, and rev-vdW-DF2 starts from that."]}}, {"transition": "(0/-1)", "from_the_vacuum_eV": {"HSE06": -5.41, "screened hybrid": -5.41, "r²SCAN+rVV10": -5.36, "rev-vdW-DF2": -5.4, "r²SCAN+rVV10 with spin–orbit coupling": -5.35, "r²SCAN+rVV10 in the large cell": -5.35}, "above_the_valence_band_eV": {"HSE06": 0.65, "screened hybrid": 0.92, "r²SCAN+rVV10": 0.52, "rev-vdW-DF2": 0.46, "r²SCAN+rVV10 with spin–orbit coupling": 0.47, "r²SCAN+rVV10 in the large cell": 0.53}, "below_the_conduction_band_eV": {"HSE06": 1.45, "screened hybrid": 1.67, "r²SCAN+rVV10": 1.15, "rev-vdW-DF2": 1.15, "r²SCAN+rVV10 with spin–orbit coupling": 1.13, "r²SCAN+rVV10 in the large cell": 1.14}}], "agreement_of_the_methods": "HSE06, r²SCAN+rVV10 and rev-vdW-DF2 agree on the sign of the formation energy from the elements, and span 0.03 eV, or 1% of the largest. HSE06, screened hybrid, r²SCAN+rVV10 and rev-vdW-DF2 agree on its charge at mid-gap. From the vacuum, the 4 functionals' (+1/0) levels span 0.20 eV, or 10% of HSE06's gap. From the vacuum, the 4 functionals' (0/-1) levels span 0.05 eV, or 2% of HSE06's gap.", "states": [{"charge": 1, "method": "HSE06", "net_spin_μB": 2, "structure": "One As lies 0.11 Å outwards from a site of S, with 3 Mo at 2.46 and 2.51 (×2) Å.", "largest_moments_μB": ["As 0.37", "Mo 0.27", "Mo 0.25", "Mo 0.24", "Mo 0.12", "Mo 0.11"], "Bader_charges_e": ["As -0.20"], "one_electron_levels_in_the_gap_eV": {"HSE06": ["0.30: down, empty, 66% on Mo, 14% on Se, 12% on S, 7% on As", "0.50: down, empty, 46% on Mo, 28% on As, 19% on S, 7% on Se"], "r²SCAN+rVV10 with spin–orbit coupling": ["0.08 (×2): empty"]}, "charge_correction_eV": 0.74, "nearest_atoms": ["As 0.00 0.00 1.76", "Mo 0.01 -1.88 0.17", "Mo -1.63 1.02 0.15", "Mo 1.65 1.01 0.15", "Se 0.01 0.03 -1.47", "S -3.25 0.03 1.63", "S 3.26 0.03 1.63", "S -1.64 -2.80 1.65", "S 1.66 -2.81 1.65", "S 1.63 2.87 1.64", "S -1.62 2.87 1.65"], "next_states_found": [{"higher_by_eV": {"HSE06": 0.02}, "net_spin_μB": 0, "structure": "One As lies 0.26 Å outwards and 0.05 Å sideways from a site of S, with 3 Mo at 2.55 (×2) and 2.61 Å."}]}, {"charge": 0, "method": "HSE06", "net_spin_μB": 1, "structure": "One As lies 0.08 Å outwards from a site of S, with 3 Mo at 2.48 Å.", "largest_moments_μB": ["As 0.38", "Mo 0.11", "Mo 0.10", "Mo 0.10"], "Bader_charges_e": ["As -0.22"], "one_electron_levels_in_the_gap_eV": {"HSE06": ["0.62: down, empty, 42% on Mo, 33% on As, 18% on S, 7% on Se"], "r²SCAN+rVV10 with spin–orbit coupling": ["0.19: empty"]}, "nearest_atoms": ["As 0.00 0.00 1.72", "Mo 0.00 -1.91 0.14", "Mo -1.66 0.96 0.14", "Mo 1.65 0.95 0.14", "Se 0.00 0.00 -1.49", "S 1.64 -2.82 1.63", "S 3.26 -0.01 1.63", "S 1.62 2.83 1.63", "S -1.64 -2.82 1.63", "S -1.62 2.83 1.63", "S -3.26 -0.01 1.63"]}, {"charge": -1, "method": "HSE06", "net_spin_μB": 0, "structure": "One As lies 0.21 Å outwards from a site of S, with 3 Mo at 2.55 Å.", "Bader_charges_e": ["As -0.27"], "one_electron_levels_in_the_gap_eV": {"HSE06": ["0.05: filled, 52% on Mo, 22% on S, 18% on As, 8% on Se", "0.14 (×2): filled, 68% on Mo, 15% on Se, 11% on S, 6% on As"], "r²SCAN+rVV10 with spin–orbit coupling": ["0.00 (×2): filled", "0.09 (×2): filled", "0.15 (×2): filled"]}, "charge_correction_eV": 0.74, "nearest_atoms": ["As 0.00 0.00 1.80", "Mo 0.00 -1.87 0.08", "Mo -1.62 0.94 0.08", "Mo 1.62 0.94 0.08", "Se 0.00 0.00 -1.57", "S 1.61 -2.78 1.60", "S 3.21 0.00 1.60", "S -3.21 0.00 1.60", "S -1.61 -2.78 1.60", "S -1.61 2.78 1.60", "S 1.61 2.78 1.60"]}], "run_times": ["r²SCAN+rVV10 single point in our DFT code (48 atoms): 18 s on 4 vCPUs (AMD EPYC).", "r²SCAN+rVV10 rough relaxations of the search, up to eight in turn, in our DFT code, 15 runs (48 atoms): 33 to 1,367 s each on 4 vCPUs (AMD EPYC 9755).", "relaxations with a learned potential, and not DFT (48 atoms): 2 s on one shared H100.", "r²SCAN+rVV10 single point in our DFT code, 5 runs (108 atoms): 32 to 148 s each on 16 vCPUs (AMD EPYC, AMD EPYC 9755, Intel Xeon 6975P-C).", "r²SCAN+rVV10 relaxation in our DFT code, 7 runs (108 atoms): 77 to 440 s each on 16 vCPUs (AMD EPYC 9755, Intel Xeon 6975P-C).", "HSE06 single point in our DFT code (108 atoms): 18 s on one H200.", "HSE06 relaxation in our DFT code, 8 runs (108 atoms): 14 to 42 s each on one H100.", "HSE06 search for a lower electronic state in our DFT code, 4 runs (108 atoms): 38 to 123 s each on one H100.", "r²SCAN+rVV10 search for a lower electronic state in our DFT code, 3 runs (108 atoms): 361 to 936 s each on 16 vCPUs (AMD EPYC 9755).", "screened hybrid single point in our DFT code (108 atoms): 24 s on one H200.", "screened hybrid single point with a search for a lower electronic state in our DFT code, 3 runs (108 atoms): 47 to 100 s each on one H100.", "rev-vdW-DF2 single point in our DFT code (108 atoms): 30 s on 16 vCPUs (AMD EPYC).", "rev-vdW-DF2 relaxation with a search for a lower electronic state in our DFT code, 3 runs (108 atoms): 99 to 249 s each on 16 vCPUs (AMD EPYC 9755, Intel Xeon 6975P-C).", "r²SCAN+rVV10 spin–orbit single point in our DFT code (108 atoms): 14 s on one H200.", "r²SCAN+rVV10 spin–orbit single point with a search for a lower electronic state in our DFT code, 3 runs (108 atoms): 21 to 41 s each on one H100.", "r²SCAN+rVV10 single point in our DFT code (243 atoms): 13 s on one H200.", "r²SCAN+rVV10 relaxation in our DFT code, 3 runs (243 atoms): 28 to 30 s each on one H100."]}